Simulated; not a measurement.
{"material": "amorphous Be₀.₇Hf₀.₃O₁.₃ on InGaAs₂", "family": "amorphous insulators on silicon, germanium and other cubic channels", "design": {"channel": "InGaAs2", "host": "Be", "guest": "Hf", "share": 0.3, "nitrogen": 0}, "what": "one cell of amorphous Be₀.₇Hf₀.₃O₁.₃", "formula": "Be38Hf16O70", "method": "Quenched from the melt with the learned potential PET-MAD, which also gave the vibrations, and relaxed with its cell in r²SCAN (our DFT code). The gap with vibrations is from one snapshot, so its difference from the gap at rest is noisy. A gap is at Γ. It passes over one filled level for every 20 anions, and up to as many empty ones that are spread over fewer than ten atoms. The optical permittivity is from r²SCAN in VASP.", "check_against_measurements": {"summary": "This method failed its check, against internal photoemission from one group on 12 channels and photoemission from seven groups on silicon. Between channels, a change in the insulator's conduction edge over the channel's valence edge was 0.68 eV off (root mean square), where 0.5 was allowed and predicting no change gives 0.70. A change of insulator was 0.69 eV off for electrons, against 0.64, and 0.87 for holes, against 0.92. Without silica, both were about twice as far off as predicting no change. Against internal photoemission, the conduction edges of insulators other than silica lay 0.5 eV too low on silicon, on average, and 0.5 eV too high on germanium. Barriers for holes were 0.7 eV too high on average, and Al₂O₃'s and HfO₂'s on silicon 0.9 to 2.3 eV too high. Nine of the alloy channels weren't compared, SiGe among them. The channel's gap, which the barrier for electrons subtracts, is unchecked, as are the density, the permittivity and the bonds.", "properties": {}}, "caveats": ["By our own rule, a cell is partly crystallised if its cations' strongest Bragg peak is over half a perfect crystal's. Glassy ones have 0.15 to 0.4 of it, and some lie between.", "The hybrid's gaps of these glasses can miss those of real films by about 2 eV either way. Silica's is 9.9 eV against a measured 8.9 (Afanas'ev and Stesmans, 2000)."], "quench_ps": 14.7, "partly_crystallised": false, "density_g_cm3": 5.41, "optical_permittivity_zz": 3.236, "gap_ev": {"r2scan": 4.815, "hse06": 5.948, "dielectric_dependent_pbe0": 7.283, "dielectric_dependent_pbe0_with_vibrations": 7.225}, "cations": {"Be": {"anions_around": 3.579, "median_bond_angstrom": 1.608}, "Hf": {"anions_around": 6.375, "median_bond_angstrom": 2.099}}, "largest_force_left_ev_angstrom": 0.035, "structure_from_learned_potential": {"lattice_angstrom": [[11.003, 0.0, 0.0], [0.0, 11.003, 0.0], [0.0, 0.0, 11.003]], "sites_fractional": [["O", 0.6494, 0.5824, 0.987], ["O", 0.6478, 0.2559, 0.1769], ["O", 0.1226, 0.3144, 0.8047], ["O", 0.058, 0.3669, 0.032], ["Be", 0.5925, 0.1278, 0.7535], ["O", 0.7625, 0.054, 0.0489], ["Be", 0.9487, 0.805, 0.0314], ["O", 0.7078, 0.9953, 0.5362], ["Be", 0.3607, 0.7767, 0.9448], ["O", 0.4524, 0.4915, 0.7876], ["O", 0.1496, 0.6564, 0.2661], ["O", 0.8033, 0.9262, 0.2824], ["Be", 0.9447, 0.6296, 0.4252], ["O", 0.3252, 0.083, 0.6251], ["Be", 0.4412, 0.3664, 0.8406], ["O", 0.446, 0.1254, 0.0329], ["Be", 0.9371, 0.2904, 0.0358], ["Be", 0.4232, 0.2698, 0.0299], ["Be", 0.0219, 0.2116, 0.8194], ["Be", 0.4073, 0.1913, 0.6596], ["Hf", 0.5323, 0.6422, 0.8367], ["Hf", 0.6609, 0.4125, 0.0624], ["Be", 0.8922, 0.0485, 0.9815], ["Be", 0.5353, 0.3858, 0.5044], ["O", 0.3737, 0.0522, 0.2563], ["Be", 0.8309, 0.7893, 0.2278], ["Hf", 0.342, 0.012, 0.4558], ["O", 0.2307, 0.5345, 0.0911], ["Be", 0.0218, 0.221, 0.2633], ["O", 0.8011, 0.346, 0.9793], ["O", 0.2446, 0.0926, 0.8622], ["Be", 0.6909, 0.3464, 0.3008], ["O", 0.9828, 0.9429, 0.99], ["O", 0.869, 0.1943, 0.5628], ["Hf", 0.6466, 0.7494, 0.0819], ["O", 0.3647, 0.2036, 0.4211], ["Be", 0.3141, 0.0535, 0.9888], ["Be", 0.254, 0.2382, 0.8538], ["O", 0.1676, 0.907, 0.7396], ["O", 0.6132, 0.7437, 0.4843], ["O", 0.8085, 0.5903, 0.4523], ["O", 0.1065, 0.6738, 0.6683], ["Be", 0.9106, 0.2381, 0.4243], ["Be", 0.787, 0.2233, 0.9089], ["O", 0.3711, 0.9204, 0.9629], ["O", 0.684, 0.151, 0.853], ["O", 0.9128, 0.6611, 0.2733], ["O", 0.8201, 0.7911, 0.0822], ["O", 0.3538, 0.2844, 0.7533], ["O", 0.0003, 0.763, 0.4697], ["O", 0.1781, 0.32, 0.5465], ["Be", 0.2061, 0.3585, 0.6804], ["Hf", 0.662, 0.8956, 0.3938], ["O", 0.4331, 0.8865, 0.5957], ["O", 0.404, 0.3272, 0.1679], ["O", 0.6517, 0.8358, 0.905], ["O", 0.4006, 0.4238, 0.516], ["Hf", 0.4825, 0.2032, 0.2716], ["O", 0.9255, 0.1797, 0.9197], ["Hf", 0.4198, 0.7382, 0.4836], ["O", 0.2059, 0.009, 0.0926], ["Be", 0.3891, 0.509, 0.6496], ["Be", 0.044, 0.0444, 0.4161], ["Hf", 0.3375, 0.6554, 0.1646], ["O", 0.6941, 0.7223, 0.2602], ["Hf", 0.6907, 0.171, 0.5073], ["Hf", 0.0207, 0.8332, 0.6472], ["O", 0.2358, 0.7505, 0.0096], ["Be", 0.4378, 0.9211, 0.2275], ["O", 0.6924, 0.6686, 0.7464], ["O", 0.7834, 0.2561, 0.3631], ["O", 0.0202, 0.6839, 0.0504], ["O", 0.0406, 0.8802, 0.2047], ["O", 0.0113, 0.9908, 0.5398], ["O", 0.9519, 0.1117, 0.3428], ["O", 0.0326, 0.107, 0.7331], ["Hf", 0.3573, 0.9362, 0.7515], ["O", 0.3218, 0.834, 0.2025], ["Be", 0.1396, 0.0357, 0.7838], ["Be", 0.1631, 0.5844, 0.569], ["Be", 0.0215, 0.6592, 0.185], ["Be", 0.2244, 0.0763, 0.2281], ["O", 0.2601, 0.844, 0.4674], ["O", 0.3938, 0.7562, 0.8078], ["O", 0.1718, 0.0168, 0.36], ["Be", 0.2691, 0.8781, 0.0743], ["Be", 0.3522, 0.5124, 0.4037], ["O", 0.476, 0.8913, 0.3679], ["Be", 0.1434, 0.6357, 0.9976], ["O", 0.6403, 0.4303, 0.5796], ["O", 0.1299, 0.5502, 0.884], ["Be", 0.0733, 0.9581, 0.0954], ["O", 0.5522, 0.1914, 0.6334], ["O", 0.4774, 0.6239, 0.6179], ["O", 0.4254, 0.6127, 0.3204], ["Be", 0.0865, 0.387, 0.4582], ["Hf", 0.1241, 0.8208, 0.3496], ["O", 0.6247, 0.0827, 0.3401], ["Be", 0.9624, 0.1007, 0.6141], ["O", 0.2677, 0.6148, 0.4732], ["O", 0.5086, 0.0282, 0.802], ["Hf", 0.7923, 0.11, 0.2282], ["O", 0.459, 0.6917, 0.0246], ["O", 0.8735, 0.8271, 0.7443], ["Hf", 0.6772, 0.6013, 0.5761], ["O", 0.5747, 0.3139, 0.3921], ["Be", 0.7715, 0.5969, 0.3027], ["Hf", 0.2174, 0.3573, 0.1393], ["Hf", 0.5865, 0.0163, 0.9728], ["O", 0.2401, 0.501, 0.6762], ["Be", 0.2951, 0.3231, 0.4625], ["O", 0.0622, 0.5317, 0.4664], ["O", 0.2893, 0.2974, 0.9786], ["Be", 0.1704, 0.5565, 0.3713], ["Be", 0.1048, 0.4171, 0.9097], ["O", 0.0094, 0.3209, 0.3688], ["O", 0.5228, 0.3456, 0.9562], ["O", 0.5568, 0.9086, 0.1324], ["Be", 0.751, 0.7915, 0.7991], ["O", 0.1594, 0.2039, 0.2176], ["O", 0.9218, 0.2165, 0.154], ["O", 0.2456, 0.4326, 0.3355], ["O", 0.7146, 0.4748, 0.2353], ["Be", 0.1643, 0.5873, 0.76]]}, "structure_after_r2scan": {"lattice_angstrom": [[10.853, -0.047, -0.068], [-0.047, 11.14, 0.023], [-0.068, 0.023, 10.963]], "sites_fractional": [["O", 0.6464, 0.582, 0.993], ["O", 0.6495, 0.2554, 0.1787], ["O", 0.1188, 0.3152, 0.8037], ["O", 0.0582, 0.3682, 0.0321], ["Be", 0.5907, 0.1287, 0.7533], ["O", 0.7612, 0.053, 0.0515], ["Be", 0.9568, 0.8124, 0.0529], ["O", 0.7084, 0.0046, 0.5458], ["Be", 0.3582, 0.7768, 0.9431], ["O", 0.4501, 0.4917, 0.7895], ["O", 0.1492, 0.6528, 0.2621], ["O", 0.804, 0.924, 0.2916], ["Be", 0.9454, 0.6295, 0.4235], ["O", 0.3229, 0.0801, 0.6243], ["Be", 0.4349, 0.3674, 0.8429], ["O", 0.446, 0.1248, 0.0321], ["Be", 0.937, 0.2903, 0.0352], ["Be", 0.425, 0.2675, 0.0289], ["Be", 0.019, 0.2118, 0.8175], ["Be", 0.4029, 0.1915, 0.657], ["Hf", 0.531, 0.6415, 0.8404], ["Hf", 0.6605, 0.4123, 0.0642], ["Be", 0.8892, 0.0521, 0.9792], ["Be", 0.5379, 0.3855, 0.5063], ["O", 0.3753, 0.0507, 0.2587], ["Be", 0.8257, 0.7875, 0.2348], ["Hf", 0.3417, 0.0089, 0.4563], ["O", 0.2355, 0.5328, 0.0866], ["Be", 0.0248, 0.22, 0.2617], ["O", 0.8009, 0.348, 0.9803], ["O", 0.2425, 0.0946, 0.8636], ["Be", 0.6927, 0.3452, 0.3016], ["O", 0.9815, 0.9494, 0.9848], ["O", 0.8758, 0.1976, 0.563], ["Hf", 0.647, 0.7506, 0.0842], ["O", 0.3643, 0.2029, 0.423], ["Be", 0.3149, 0.0535, 0.9875], ["Be", 0.2505, 0.2381, 0.8527], ["O", 0.1651, 0.9072, 0.7425], ["O", 0.6182, 0.7484, 0.4917], ["O", 0.8086, 0.591, 0.4552], ["O", 0.1086, 0.674, 0.6646], ["Be", 0.9151, 0.2385, 0.4238], ["Be", 0.785, 0.2287, 0.9075], ["O", 0.3702, 0.9197, 0.9614], ["O", 0.6836, 0.1521, 0.8533], ["O", 0.9118, 0.6576, 0.2737], ["O", 0.8208, 0.7966, 0.0901], ["O", 0.348, 0.286, 0.7482], ["O", 0.0039, 0.7633, 0.4631], ["O", 0.1789, 0.3209, 0.5452], ["Be", 0.209, 0.358, 0.6802], ["Hf", 0.6646, 0.9017, 0.406], ["O", 0.4327, 0.8861, 0.5949], ["O", 0.4075, 0.3244, 0.1667], ["O", 0.6523, 0.8353, 0.9047], ["O", 0.4025, 0.4246, 0.5149], ["Hf", 0.4838, 0.2017, 0.274], ["O", 0.9233, 0.1834, 0.9193], ["Hf", 0.4219, 0.7385, 0.4832], ["O", 0.2086, 0.0102, 0.0913], ["Be", 0.3901, 0.5089, 0.6494], ["Be", 0.0441, 0.0408, 0.4162], ["Hf", 0.3359, 0.6562, 0.1635], ["O", 0.6918, 0.7179, 0.2617], ["Hf", 0.6931, 0.1776, 0.5107], ["Hf", 0.0216, 0.8316, 0.6434], ["O", 0.2319, 0.7519, 0.0087], ["Be", 0.4385, 0.92, 0.229], ["O", 0.6939, 0.666, 0.7523], ["O", 0.7859, 0.2562, 0.3638], ["O", 0.0153, 0.6797, 0.0502], ["O", 0.0391, 0.8743, 0.188], ["O", 0.0118, 0.9907, 0.5403], ["O", 0.9541, 0.1127, 0.3439], ["O", 0.0297, 0.1052, 0.7359], ["Hf", 0.3562, 0.9338, 0.7507], ["O", 0.3169, 0.8339, 0.2053], ["Be", 0.1357, 0.0333, 0.7889], ["Be", 0.164, 0.5846, 0.5668], ["Be", 0.0174, 0.6481, 0.1829], ["Be", 0.2263, 0.0768, 0.2269], ["O", 0.2588, 0.8416, 0.4644], ["O", 0.3909, 0.755, 0.8064], ["O", 0.1693, 0.0121, 0.3548], ["Be", 0.2676, 0.8778, 0.0741], ["Be", 0.3556, 0.5135, 0.4023], ["O", 0.4782, 0.8906, 0.3691], ["Be", 0.1379, 0.6368, 0.9937], ["O", 0.6434, 0.4316, 0.5828], ["O", 0.1263, 0.5499, 0.8813], ["Be", 0.0739, 0.9657, 0.0884], ["O", 0.5496, 0.1941, 0.6341], ["O", 0.4788, 0.6226, 0.6167], ["O", 0.4287, 0.6136, 0.3189], ["Be", 0.0873, 0.3874, 0.4561], ["Hf", 0.1261, 0.8189, 0.3389], ["O", 0.6261, 0.0839, 0.3441], ["Be", 0.9624, 0.0985, 0.6145], ["O", 0.2699, 0.6142, 0.4708], ["O", 0.5072, 0.0285, 0.8008], ["Hf", 0.7928, 0.1097, 0.23], ["O", 0.457, 0.6944, 0.0238], ["O", 0.8715, 0.826, 0.7364], ["Hf", 0.6789, 0.602, 0.581], ["O", 0.5766, 0.3132, 0.3948], ["Be", 0.7684, 0.5947, 0.3048], ["Hf", 0.2202, 0.3585, 0.139], ["Hf", 0.5855, 0.0141, 0.9724], ["O", 0.2394, 0.501, 0.6742], ["Be", 0.2974, 0.3224, 0.4632], ["O", 0.0624, 0.5307, 0.4643], ["O", 0.2914, 0.3009, 0.9745], ["Be", 0.1709, 0.5559, 0.3692], ["Be", 0.1031, 0.4175, 0.908], ["O", 0.0124, 0.3214, 0.3635], ["O", 0.5237, 0.3439, 0.955], ["O", 0.555, 0.9075, 0.1329], ["Be", 0.752, 0.79, 0.8009], ["O", 0.1635, 0.2035, 0.2157], ["O", 0.9232, 0.2136, 0.1524], ["O", 0.247, 0.435, 0.332], ["O", 0.714, 0.4728, 0.2388], ["Be", 0.1641, 0.5865, 0.7577]]}, "run_times": ["r²SCAN and HSE06 on the channel's crystal in our DFT code (8 atoms): 279 s on 16 vCPUs (AMD EPYC).", "melt, quench and vibrations of the glass with PET-MAD, 6 runs (124 atoms): 1,548 to 3,564 s each on 4 vCPUs (AMD EPYC, Intel Xeon).", "r²SCAN relaxation of the glass in our DFT code, 6 runs (124 atoms): 141 to 421 s each on 16 vCPUs (AMD EPYC, Intel Xeon).", "levels of the glass in our DFT code, once with HSE06 and twice with dielectric-dependent PBE0, 6 runs (124 atoms): 295 to 444 s each on 16 vCPUs (AMD EPYC).", "melt and quench of the insulator on the channel with PET-MAD, 10 runs (275 atoms): 703 to 1,201 s each on 16 vCPUs (AMD EPYC, Intel Xeon).", "r²SCAN relaxation of the stack in our DFT code, 10 runs (275 atoms): 259 to 824 s each on 16 vCPUs (AMD EPYC, Intel Xeon)."]}